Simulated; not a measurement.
{"formula": "Ag(HF2)F2", "space_group": "Cmcm", "property": "refractive index and optical absorption", "method": {"name": "r²SCAN+rVV10 by independent particles, moved to HSE06's gap, without excitons, local fields, phonons or spin–orbit coupling", "program": "dft", "known_error": "In our tests on 54 crystals with direct gaps over 1.2 eV, it missed the refractive index measured below the gap by 3% on average, while Abbe numbers were about a quarter too high, and absorption near the edge was often only half the measured."}, "notes": ["If this gap lies between the filled and the empty d levels of Ag, excitations within that shell can absorb light far below it.", "The onsets share the error of HSE06's gap. In our one test on a compound with trivalent Cu, Ag or Au, the mixed-valent AgO, HSE06's gap was a few tenths of an eV narrower than the measured one, though it often overstates other metals' gaps between d levels.", "Coordinates of k are in the reciprocal axes of the conventional cell.", "The remaining notes are on the crystal's structure and ground state.", "In our tests on oxides and fluorides of Cu or Ag that is beyond divalent, the gap in r²SCAN+rVV10 was typically 45 to 65% narrower than HSE06's, which may itself be too wide."], "caution": "Some of these results are doubtful; see the notes after them.", "structure": {"cell": {"a": 5.06, "b": 11.479, "c": 4.921}, "sites": [["Ag", "4c", 0, 0.1845, 0.25], ["H", "4c", 0, 0.5715, 0.25], ["F", "8g", 0.2249, 0.5609, 0.25], ["F", "8g", 0.2438, 0.8041, 0.25]], "relaxed_in": "r²SCAN+rVV10", "starting_structure": "a calculated one from the Alexandria database"}, "values": {"refractive_index_at_long_wavelengths": 1.76, "electronic_permittivity": 3.11, "refractive_index_at_589_nm": 1.84, "refractive_index_at_589_nm_by_polarisation": {"along a": 2.06, "along b": 1.92, "along c": 1.48}, "birefringence_at_long_wavelengths": 0.509, "birefringence_at_589_nm": 0.577, "abbe_number": 12, "onset_of_direct_absorption_at_1_per_μm_eV": 3.01, "onset_above_band_gap_eV": 0.01, "onset_of_direct_absorption_at_10_per_μm_eV": 4.27, "direct_absorption_at_589_nm_per_μm": 0, "efficiency_of_an_ideal_solar_cell_0.5_μm_thick_by_direct_absorption_percent": 4.4}, "ground_state": {"method": "r²SCAN+rVV10", "program": "dft", "energy_above_hull_meV_per_atom": 48, "magnetic_order": "none"}, "notes_on_the_results": {"notes": ["Every transition is moved up by 1.59 eV, which makes the least direct gap 3.01 eV, as in HSE06. That is also its band gap, to within 0.02 eV.", "The transition across r²SCAN+rVV10's least direct gap, at the zone-boundary point k = (0.5, 0.5, 0.5), is weak: its Kane energy 2|p|²/m is 0.06 eV, as a mean over polarisations (0.07 along a, 0.00 along b and 0.11 along c). Several states lie at each end, and the Kane energy is summed over those at one end. The first transition at that point whose mean Kane energy is 1 eV or more lies 2.76 eV higher.", "Some polarisation reaches 1 per μm at 3.01 eV, and at 3.13 eV all of them do, a spread of 0.12 eV. By axis, it is first reached at 3.01 eV along a, 3.13 eV along b and 3.01 eV along c.", "Up to 10 eV, the mean ε₂, smoothed by 0.1 eV, has peaks of 0.90 at 3.6 eV, 2.3 at 5.1 eV, 8.6 at 6.3 eV and 1.0 at 7.5 eV.", "Sunlight (AM1.5G) offers 1.8 mA/cm² above the band gap of 3.00 eV, of which a film 500 nm thick on a mirror, with no reflection at its front, absorbs 1.8. With only the radiative loss of a perfect absorber with that gap, a film's efficiency would be 4.4%. That is as uncertain as the absorption near the edge.", "The shift exceeds the gap that it corrects, so the strength of the absorption near the edge is uncertain. Local fields would lower the index and the absorption most for light polarised perpendicular to its chains.", "In hindsight, the test on AgO probably shows no error of HSE06's.", "The remaining notes are on the crystal's structure and ground state.", "The crystal's relaxation began in space group C2/c with 12 atoms in the primitive cell, and ended within 0.03 Å of the higher symmetry of space group Cmcm."]}, "run_times": {"this_property": ["HSE06 single point with band energies (12 atoms, 108 k-points, bands at 8 k-points): 23 s on 16 vCPUs (Intel Xeon).", "r²SCAN+rVV10 single point with independent-particle optics (12 atoms, 120 k-points, 60-point k-mesh for the optics, 81 bands, k·p interpolation between the k-points): 41 s on 4 vCPUs (Intel Xeon).", "r²SCAN+rVV10 single point with independent-particle optics (12 atoms, 120 k-points, 1 k-point for the optics, 16 empty bands): 21 s on 4 vCPUs (Intel Xeon).", "Together these used 10 vCPU-minutes."]}}